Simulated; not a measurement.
{"formula": "NdTeCl", "space_group": "P4/nmm", "property": "Seebeck coefficient against doping and temperature", "of": {"carriers": "holes"}, "method": {"name": "Boltzmann equation at a constant relaxation time, on r²SCAN's bands with spin–orbit coupling and without rVV10", "program": "VASP 6.6.1 and BoltzTraP2 26.3.1", "known_error": "In our tests on 18 doped crystals with gaps under 1 eV in r²SCAN, it missed 76 measured coefficients by 24 μV/K in the median, and nine in ten by under 100. Our checks add no k-points between the lines that a note describes, so a value can occasionally be off by several times what they show, above all where many bands cross near an edge, as in a supercell."}, "notes": ["The bands are VASP's, with its own PAW files, since our DFT code can't give spin–orbit coupling with the PAW files that we made to hold 4f in the core. So their gap without the coupling can differ from the ground state's.", "Each mass is that of one parabolic band with as many holes and the same conductivity or Seebeck coefficient. Those are of the holes alone, and count the undoped crystal's own among them.", "The values without an axis are for grains of all orientations side by side.", "While one sign of carrier conducts, the coefficient depends on how the relaxation time changes with energy, and not on its length. The second set of values has scattering in proportion to the density of states, which in doped crystals missed measurements by more, nearly always falling short, and sometimes had the wrong sign.", "The highest power factor is sought among the dopings of 10¹⁷ to 10²¹ per cm³ that give the coefficient the carriers' own sign, and leave the Fermi level within 0.5 eV of the gap.", "Doping only moves the Fermi level in the static crystal's bands, which is crude at 10²¹ per cm³. Phonon drag and polarons are left out, and whether the crystal can be so doped or so heated isn't calculated.", "The remaining notes are on the crystal's structure and ground state.", "Nd is calculated as trivalent, with its 4f electrons held in the core, so their moment and levels are left out. Its PAW file is pslibrary's, regenerated with an added f projector that was set by agreement with VASP.", "With spin–orbit coupling a gap in r²SCAN+rVV10 is usually too narrow, so it needn't be nearer the real one than the gap without.", "The ground state's values with spin–orbit coupling are our DFT code's without it, plus the changes that VASP finds in r²SCAN, since our DFT code can't add it with our PAW files that hold 4f electrons in the core."], "caution": "Some of these results are doubtful; see the notes after them.", "values": {"net_doping_per_cm3": [1e+18, 1e+19, 1e+20, 1e+21], "seebeck_coefficient_microvolt_per_K": {"300 K": [397, 210, 81, 23], "600 K": [375, 314, 150, 50], "900 K": [17, 290, 203, 79]}, "seebeck_coefficient_with_scattering_by_density_of_states_microvolt_per_K": {"300 K": [336, 149, 23, -6], "600 K": [258, 233, 71, -5], "900 K": [-117, 158, 115, 6]}, "seebeck_coefficient_by_axis_microvolt_per_K": {"a": {"300 K": [397, 210, 80, 22], "600 K": [384, 312, 146, 49], "900 K": [35, 293, 199, 80]}, "c": {"300 K": [402, 215, 109, 32], "600 K": [251, 354, 202, 54], "900 K": [-119, 257, 248, 72]}}, "conductivity_over_relaxation_time_1e18_per_ohm_m_s": {"300 K": [0.079, 0.76, 5.9, 31], "600 K": [0.079, 0.62, 5.3, 30], "900 K": [0.36, 0.6, 4.5, 28]}, "conductivity_over_relaxation_time_by_axis_1e18_per_ohm_m_s": {"a": {"300 K": [0.11, 1.1, 8.4, 40], "600 K": [0.11, 0.87, 7.3, 38], "900 K": [0.48, 0.83, 6.2, 36]}, "c": {"300 K": [0.012, 0.12, 0.98, 13], "600 K": [0.017, 0.11, 1.1, 12], "900 K": [0.12, 0.15, 1.1, 10]}}, "undoped_seebeck_coefficient_microvolt_per_K": {"300 K": 45, "600 K": -18, "900 K": -43}, "undoped_seebeck_coefficient_with_scattering_by_density_of_states_microvolt_per_K": {"300 K": -62, "600 K": -136, "900 K": -158}, "undoped_seebeck_coefficient_by_axis_microvolt_per_K": {"a": {"300 K": 100, "600 K": 12, "900 K": -26}, "c": {"300 K": -443, "600 K": -258, "900 K": -170}}, "undoped_conductivity_over_relaxation_time_1e18_per_ohm_m_s": {"300 K": 0.00027, "600 K": 0.049, "900 K": 0.36}, "undoped_conductivity_over_relaxation_time_by_axis_1e18_per_ohm_m_s": {"a": {"300 K": 0.00036, "600 K": 0.066, "900 K": 0.48}, "c": {"300 K": 8.2e-05, "600 K": 0.016, "900 K": 0.13}}, "undoped_carriers_of_each_sign_per_cm3": {"300 K": 1800000000000000.0, "600 K": 3.7e+17, "900 K": 3e+18}, "fermi_level_below_the_valence_band_top_eV": {"300 K": [-0.05, 0.01, 0.13, 0.4], "600 K": [-0.17, -0.05, 0.1, 0.38], "900 K": [-0.23, -0.14, 0.05, 0.36]}, "conductivity_mass_in_electron_masses": {"300 K": [0.36, 0.37, 0.48, 0.91], "600 K": [0.45, 0.46, 0.54, 0.95], "900 K": [0.55, 0.56, 0.62, 1.0]}, "seebeck_mass_in_electron_masses": {"300 K": [0.47, 0.49, 0.61, 0.77], "600 K": [0.57, 0.58, 0.66, 0.84], "900 K": [0.66, 0.67, 0.71, 0.92]}, "highest_power_factor_over_relaxation_time_1e10_W_per_m_K2_s": {"300 K": 4.0, "600 K": 12, "900 K": 21}, "doping_at_that_power_factor_per_cm3": {"300 K": 5e+19, "600 K": 2e+20, "900 K": 3e+20}, "seebeck_coefficient_at_that_power_factor_microvolt_per_K": {"300 K": 111, "600 K": 125, "900 K": 140}, "gap_of_these_bands_eV": 0.43}, "structure": {"origin_choice": 2, "cell": {"a": 4.453, "c": 8.188}, "sites": [["Nd", "2c", 0.25, 0.25, 0.2393], ["Te", "2c", 0.25, 0.25, 0.6357], ["Cl", "2a", 0.75, 0.25, 0]], "relaxed_in": "r²SCAN+rVV10", "starting_structure": "a calculated one from the Materials Project"}, "ground_state": {"method": "r²SCAN+rVV10", "program": "our DFT code", "energy_above_hull_meV_per_atom": 0, "magnetic_order_without_4f_moments": "none"}, "notes_on_the_results": {"notes": ["The undoped crystal's own electrons and holes change the coefficient by 10 μV/K or more up to 10¹⁸ per cm³ at 600 K and up to 10¹⁹ at 900 K, and the second set's often at heavier doping and lower temperature too. Those values hang on the gap, and on giving electrons and holes the same relaxation time. r²SCAN usually makes a gap too narrow. In our DFT code and without spin–orbit coupling, HSE06 gives these bands a gap of 1.00 eV.", "The bands have a gap of 0.43 eV, against a gap of 0.74 eV without spin–orbit coupling. The 4f electrons of Nd are held in the core. That leaves out their moments, which would scatter the carriers, and their levels, which may lie in the gap and trap them.", "Within 0.3 eV of their top, the valence bands have maxima at Γ (one valley) and at Γ (one valley, 0.17 eV lower).", "The sums count the calculated bands' states within 1.2 eV of the band edges, with BoltzTraP2's limit on the Fermi function's argument (fd._FD_XMAX) set to 60. For the second set, our script finds the mean squared velocity at each energy in bins of 0.005 meV, on up to eight randomly shifted k-meshes.", "BoltzTraP2 interpolated the bands from 161 k-points that symmetry leaves distinct, and misses further points near the edges by about 1 meV. The crystal's lattice planes lie up to 8.2 Å apart, so each k-point near a band edge was put on a line of 12 across the zone, at right angles to those planes. As a check, the sums were repeated with lines of half as many, and with a Fourier series that is smoother from one line to the next, each time with other random shifts. That changes the given tables of Seebeck coefficients and conductivities by 2% or less, with a coefficient's size taken as at least 86 μV/K and at most 500.", "The undoped values hang on the gap, and the coefficient above all on the assumption that electrons and holes have the same relaxation time. At 300 K the two sets disagree even in its sign, so the bands alone don't settle it. At 300 K they hold only for a perfect crystal, since a real one's defects can outnumber so few carriers.", "The remaining notes are on the crystal's structure and ground state.", "The ground state's band edges weren't searched for again with spin–orbit coupling, so its gap with that may be too wide.", "At its size, the gap in r²SCAN+rVV10 is typically 20 to 40% too narrow, by our tests, and can be under half the real one."]}, "run_times": {"this_property": ["VASP, r²SCAN single point, 2 runs (6 atoms): 22 s (36 k-points, light settings) and 59 s (128 k-points) on 4 vCPUs (AMD EPYC).", "VASP, r²SCAN single point with band energies (6 atoms, 128 k-points, bands at 100 k-points): 3.6 min on 4 vCPUs (AMD EPYC).", "VASP, r²SCAN+SOC single point with band energies, 4 runs (6 atoms, 128 k-points): from 4.2 min (bands at 29 k-points) to 9.0 min (bands at 91 k-points) on 16 vCPUs, summing to 22 min.", "BoltzTraP2, band interpolation and Boltzmann transport, 3 runs (6 atoms, 4 bands): from 5 s (161 irreducible k-points) to 6 s (132 irreducible k-points) on 4 vCPUs (AMD EPYC), summing to 17 s.", "BoltzTraP2, band interpolation and search for valleys (6 atoms, 4 bands, 76 irreducible k-points): 2 s on 4 vCPUs (AMD EPYC).", "Together these used 6.2 vCPU-hours."]}}